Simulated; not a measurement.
{"formula": "RbKMg2P2", "space_group": "P4mm", "property": "effective masses", "method": {"name": "r²SCAN+rVV10 without spin–orbit coupling or phonons, as the bare bands' conductivity masses, averaged over each edge's carriers at 300 K", "program": "The DFT code and BoltzTraP2 26.3.1", "known_error": "In our tests against HSE06 with spin–orbit coupling, r²SCAN's mean masses were 8% off for the electrons of 12 semiconductors and 13% off for the holes of nine, which were mostly too light."}, "notes": ["A carrier's mass is the harmonic mean over directions.", "The distance to the next band is the least at one k-point, among the states within 0.1 eV of the edge.", "Spin–orbit coupling splits a degenerate valence top, and can make the holes' density-of-states mass lighter.", "The remaining notes are on the crystal's structure and ground state.", "The gap in r²SCAN+rVV10 is typically 20 to 30% too narrow, by our tests."], "structure": {"cell": {"a": 4.455, "c": 7.712}, "sites": [["Rb", "1a", 0, 0, 0], ["K", "1b", 0.5, 0.5, 0.2793], ["Mg", "2c", 0.5, 0, 0.6329], ["P", "1a", 0, 0, 0.4517], ["P", "1b", 0.5, 0.5, 0.8128]], "relaxed_in": "r²SCAN+rVV10", "starting_structure": "a calculated one from the Open Quantum Materials Database"}, "values": {"electron_mass_mₑ": 0.24, "electron_masses_by_direction_mₑ": {"in the ab plane": 0.23, "along c": 0.26}, "electron_density_of_states_mass_mₑ": 0.23, "effective_density_of_conduction_states_at_300_K_per_cm3": 2.8e+18, "conduction_bottom_at": "Γ", "distance_to_the_next_conduction_band_eV": 0.1, "hole_mass_mₑ": 0.93, "hole_masses_by_direction_mₑ": {"in the ab plane": 0.65, "along c": 6.6}, "hole_density_of_states_mass_mₑ": 2.6, "effective_density_of_valence_states_at_300_K_per_cm3": 1.1e+20, "valence_top_at": "Z", "distance_to_the_next_valence_band_eV": 0.0}, "ground_state": {"method": "r²SCAN+rVV10", "program": "dft", "energy_above_hull_meV_per_atom": 4, "magnetic_order": "none"}, "notes_on_the_results": {"notes": ["Two bands meet at the valence top, to within 5 meV."]}, "run_times": {"this_property": ["r²SCAN+rVV10 single point with band energies, 2 runs (6 atoms, 75 k-points): 5 s (bands at 1 k-point) and 18 s (bands at 50 k-points) on 4 vCPUs (Intel Xeon).", "r²SCAN+rVV10 single point with band energies, 5 runs (6 atoms, 75 k-points): from 5 s (bands at 249 k-points) to 14 s (bands at 320 k-points) on 16 vCPUs, summing to 38 s.", "BoltzTraP2, band interpolation and Boltzmann transport (6 atoms, 5 bands, 721 irreducible k-points): 34 s on 4 vCPUs (AMD EPYC).", "Together these used 14 vCPU-minutes."]}}